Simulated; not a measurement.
{"formula": "KTl2VSe4", "space_group": "I-42m", "property": "effective masses", "method": {"name": "r²SCAN+rVV10 without spin–orbit coupling or phonons, as the bare bands' conductivity masses, averaged over each edge's carriers at 300 K", "program": "The DFT code and BoltzTraP2 26.3.1", "known_error": "In our tests against HSE06 with spin–orbit coupling, r²SCAN's mean masses were 8% off for the electrons of 12 semiconductors and 13% off for the holes of nine, which were mostly too light."}, "notes": ["A carrier's mass is the harmonic mean over directions.", "The distance to the next band is the least at one k-point, among the states within 0.1 eV of the edge.", "Spin–orbit coupling on its heavy atoms can change the masses markedly.", "Coordinates of k are in the reciprocal axes of the conventional cell.", "The remaining notes are on the crystal's structure and ground state.", "The gap in r²SCAN+rVV10 is typically 20 to 30% too narrow, by our tests."], "values": {"electron_mass_mₑ": 2.1, "electron_masses_by_direction_mₑ": {"in the ab plane": 1.6, "along c": 4.3}, "electron_density_of_states_mass_mₑ": 4.4, "effective_density_of_conduction_states_at_300_K_per_cm3": 2.3e+20, "conduction_bottom_at": "zone-boundary point k = (0.5, 0.5, 0)", "distance_to_the_next_conduction_band_eV": 0.0, "hole_mass_mₑ": 0.7, "hole_masses_by_direction_mₑ": {"in the ab plane": 0.62, "along c": 0.96}, "hole_density_of_states_mass_mₑ": 1.6, "effective_density_of_valence_states_at_300_K_per_cm3": 5e+19, "valence_top_at": "zone-boundary point k = (0.5, 0.5, 0)", "distance_to_the_next_valence_band_eV": 0.17}, "structure": {"cell": {"a": 7.705, "c": 7.847}, "sites": [["K", "2a", 0, 0, 0], ["Tl", "4c", 0, 0.5, 0], ["V", "2b", 0, 0, 0.5], ["Se", "8i", 0.1749, 0.1749, 0.3395]], "relaxed_in": "r²SCAN+rVV10", "starting_structure": "a calculated one from the Open Quantum Materials Database"}, "ground_state": {"method": "r²SCAN+rVV10", "program": "dft", "energy_above_hull_meV_per_atom": 4, "magnetic_order": "none"}, "run_times": {"this_property": ["r²SCAN+rVV10 single point with band energies (8 atoms, 45 k-points, bands at 30 k-points): 23 s on 4 vCPUs (Intel Xeon).", "r²SCAN+rVV10 single point with band energies, 5 runs (8 atoms, 45 k-points): from 17 s (bands at 160 k-points) to 67 s (bands at 320 k-points) on 16 vCPUs (Intel Xeon), summing to 3.0 min.", "BoltzTraP2, band interpolation and Boltzmann transport (8 atoms, 7 bands, 639 irreducible k-points): 12 s on 4 vCPUs (Intel Xeon).", "Together these used 50 vCPU-minutes."]}}